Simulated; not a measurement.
{"formula": "C16H12K2O6", "space_group": "P2_1/c", "property": "point defect", "of": {"defect": "C vacancy", "site": ["C", "4e", 0.4678, 0.068, 0.0228]}, "method": {"name": "HSE06 supercell at one k-point, with the atoms held where r²SCAN+rVV10 left them after a search in PBEsol, and corrected for its size", "program": "VASP 6.6.1, with our DFT code for the band gap and the permittivities, and pydefect 0.10.1 for the correction"}, "notes": ["Only the nearest neighbours are listed, so longer bonds may be left out.", "The remaining notes are on the crystal's structure and ground state.", "The gap in r²SCAN+rVV10 is typically 20 to 30% too narrow, by our tests."], "caution": "Some of these results are doubtful; see the notes after them.", "structure": {"cell": {"a": 18.119, "b": 3.916, "c": 11.206, "beta": 108.36}, "sites": [["K", "4e", 0.0613, 0.1816, 0.1496], ["H", "4e", 0.1917, 0.7118, 0.2439], ["H", "4e", 0.2321, 0.1177, 0.6132], ["H", "4e", 0.3221, 0.5962, 0.7471], ["H", "4e", 0.362, 0.1891, 0.1178], ["H", "4e", 0.4356, 0.6427, 0.5472], ["H", "4e", 0.492, 0.2308, 0.1055], ["C", "4e", 0.1225, 0.7137, 0.9236], ["C", "4e", 0.2022, 0.5956, 0.9281], ["C", "4e", 0.2288, 0.6548, 0.8255], ["C", "4e", 0.2515, 0.0712, 0.5326], ["C", "4e", 0.3015, 0.5457, 0.8263], ["C", "4e", 0.3249, 0.1822, 0.5353], ["C", "4e", 0.3492, 0.1301, 0.4304], ["C", "4e", 0.4678, 0.068, 0.0228], ["O", "4e", 0.0805, 0.6559, 0.3218], ["O", "4e", 0.1012, 0.674, 0.0197], ["O", "4e", 0.4186, 0.2395, 0.4211]], "relaxed_in": "r²SCAN+rVV10", "starting_structure": "a measured one from the Crystallography Open Database"}, "values": {"host_band_gap_eV": 4.7, "stable_charges": [0], "transition_levels": []}, "ground_state": {"method": "r²SCAN+rVV10", "program": "our DFT code", "energy_above_hull_meV_per_atom": 178, "magnetic_order": "none"}, "notes_on_the_results": {"notes": ["Charges from +2 to −2 were calculated, in a supercell of 216 atoms whose images lie 11.2 Å apart. There, at one mean-value k-point, away from Γ, VASP relaxed 17 defect structures with PBEsol, and then, with r²SCAN+rVV10, the best at each charge that the defect held. A relaxation stops, often at its first step in the second functional, once it is predicted to gain under 4 meV more in the first or 8 meV in the second, and that gain is counted. One that runs out of steps may have up to 50 meV left. The size correction (after Kumagai and Oba) uses a static permittivity of 3.1 to 4.4 by axis. Of three sites it is on the one that is lowest at a charge of 0, by 1.66 and 3.84 eV in PBEsol. Its other charges were started only there, and on another site its levels may differ. Of the eight sites that C has, only three were calculated.", "VASP then ran HSE06 on two of the defect's structures and on the perfect cell, with the atoms held. Those are the states that were stable in r²SCAN or might become so, and the hybrid hasn't tested any other charge. The valence-band top is the perfect cell's highest level, moved by r²SCAN's step from its k-point to the true top, and the gap of 4.7 eV is HSE06's by our DFT code.", "The defect is neutral at every Fermi level, with no level found in the gap. No positive state was found to be stable in the gap. No negative state was found to be stable in the gap (though the crossing (0/−2) lies only 0.41 eV inside the conduction band).", "Counting from the valence-band top, the study from r²SCAN+rVV10's energies, in the same gap, has no level in the gap.", "At a charge of 0, one H atom nearby moves 1.6 Å, into the empty site, and then has 1 O at 0.97 Å, while one other H atom moves 0.8 Å, and 4 atoms have between them formed 1 H–O bond of 0.97 Å and 1 C–H bond of 1.09 Å.", "HSE06 often makes so wide a gap too narrow, by a few tenths of an eV or, in the widest, by over 2 eV, so levels may lie further from one edge or both than is given, and one just inside the true gap may be missed."], "on_the_method": {"known_error": "This sort of defect wasn't checked systematically, but donors' levels deeper than 0.1 eV were 0.3 eV from measured ones on average, and anion vacancies' 0.5 eV."}}, "run_times": {"this_property": ["Our DFT code, r²SCAN single point, 2 runs (72 atoms): 9 s (18 k-points) and 20 s (60 k-points) on 16 vCPUs (AMD EPYC).", "Our DFT code, r²SCAN single point with band energies, 3 runs (72 atoms): from 15 s (18 k-points, bands at 11 k-points) to 22 s (18 k-points, bands at 37 k-points) on 16 vCPUs (AMD EPYC), summing to 52 s.", "Our DFT code, HSE06 single point with band energies (72 atoms, 10 k-points, bands at 1 k-point): 3.0 min on 32 vCPUs (AMD EPYC).", "Our DFT code, r²SCAN DFPT Γ-point phonons, permittivity and Born charges with their ground state (72 atoms, 18 k-points, further k-points of its own for the field's response): 4.6 min on 16 vCPUs (AMD EPYC).", "pydefect, finite-size charge corrections, 18 runs: 3 to 5 s each on 4 vCPUs (AMD EPYC), summing to 66 s.", "Its runs, timed or not, include those on the perfect crystal, and the semilocal search for the defect's structures."]}}